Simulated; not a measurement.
{"formula": "La2Fe2Si2C", "space_group": "C2/m", "property": "surface energy and work function", "of": {"face": "(0 0 1)", "termination": "La, with Si at 0.30 Å beneath it as cut"}, "method": {"name": "r²SCAN on a slab", "program": "dft", "known_error": "In our r²SCAN tests on four faces of Fe and Ni, work functions were 0.25 to 1.0 eV too low, and Fe's mean surface energy matched measurement; other magnets' are untested."}, "notes": ["The slab was started in the crystal's magnetic order, and no other was tried at the face.", "The surface stress is rough: in our test on one face of a metal, it went from 0.8 to 1.9 N/m with the mesh and the thickness.", "The moments are sizes, for each element's outermost atoms, however deep those lie. Each is within a sphere whose radius is about 0.4 of its atom's shortest bond, so a change in that bond at the face changes the value by that alone.", "The cut breaks 17.4 La–Si (3.31 to 3.34 Å), 13.1 La–La (3.81 to 3.98 Å) and 8.7 La–Fe (3.44 Å) bonds per nm², for the two new faces together.", "The slab is bare and stoichiometric. A learned potential (PET-OMat) chose its cut and starting positions, from which r²SCAN relaxed it. A reconstruction may have been missed, and no other thickness was tried.", "The remaining notes are on the crystal's structure and ground state.", "r²SCAN can give a metal moments that are too large, or that the real one lacks, and can choose the wrong order."], "caution": "The crystal's structure or ground state is in some doubt; see the notes after the results.", "values": {"surface_energy_J_per_m2": 0.85, "work_function_eV": 2.5, "tensile_surface_stress_averaged_over_directions_N_per_m": 0.9, "outer_atoms_move_out_from_slab_middle_A": {"La": -0.05}, "moment_within_spheres_of_topmost_atoms_μB": {"Fe": 1.66}, "their_moment_within_spheres_in_the_crystal_μB": {"Fe": 1.68}}, "structure": {"cell": {"a": 11.236, "b": 4.085, "c": 7.198, "beta": 128.99}, "sites": [["La", "4i", 0.4443, 0, 0.7014], ["Fe", "4i", 0.19, 0, 0.0863], ["Si", "4i", 0.1864, 0, 0.7555], ["C", "2a", 0, 0, 0]], "relaxed_in": "r²SCAN", "starting_structure": "a calculated one from the Materials Project", "slab": {"atoms": 28, "thickness_A": 11.2, "surface_cell": {"a": 5.96, "b": 8.17, "gamma": 70.5}}}, "ground_state": {"method": "r²SCAN", "program": "dft", "energy_above_hull_meV_per_atom": 0, "magnetic_order": "antiferromagnetic"}, "notes_on_the_results": {"notes": ["The remaining notes are on the crystal's structure and ground state.", "In its magnetic order, a distortion strains the crystal by up to 0.6% and shifts atoms by up to 0.04 Å, which is averaged out in the structure that is given."]}, "run_times": {"this_property": ["The learned potential PET-OMat, first guess at the structure, which DFT may not use (14 atoms): 9 s on 4 vCPUs (Intel Xeon).", "The learned potential PET-OMat, screening and relaxations of candidate slabs, 4 runs: from 51 s (at most 96 atoms, 1 face) to 4.3 min (at most 96 atoms, 14 faces) on 16 vCPUs (AMD EPYC), summing to 7.4 min.", "r²SCAN relaxation in a fixed cell, 4 runs (spin-polarised, cell with vacuum): from 71 s (28 atoms, 35 k-points, 4 steps) to 10 min (42 atoms, 30 k-points, 8 steps) on 16 vCPUs (AMD EPYC), summing to 17 min.", "r²SCAN single point, 7 runs (spin-polarised): from 65 s (14 atoms, 840 k-points) to 5.0 min (42 atoms, 56 k-points, cell with vacuum) on 16 vCPUs (AMD EPYC), summing to 15 min.", "r²SCAN relaxation in a fixed cell, unfinished (84 atoms, 15 k-points, spin-polarised, cell with vacuum): 9.4 h on 16 vCPUs (AMD EPYC).", "Together these used 161 vCPU-hours.", "These runs were for 5 cuts of its faces together."]}}